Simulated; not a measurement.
{"formula": "RbNa3Li12Si4O16", "space_group": "I4/m", "property": "spin–orbit splittings at the band edges", "method": {"name": "r²SCAN with spin–orbit coupling", "program": "dft", "known_error": "In our tests on 11 semiconductors with no atom heavier than tellurium, r²SCAN's split-off energies were typically 5% under the measured ones (in Carrier and Wei, arXiv:cond-mat/0403409), while its gaps are usually too narrow, and its spin splittings have had only one test against measurement (Sakano et al., arXiv:1205.3005)."}, "notes": ["The bands, and so the gap, were made self-consistent with spin–orbit coupling, with no atom moved.", "The crystal has an inversion, which with time reversal keeps every level twofold, so no band's spins are split.", "Coordinates of k are in the reciprocal axes of the conventional cell.", "The remaining notes are on the crystal's structure and ground state.", "The gap in r²SCAN is typically 20 to 30% too narrow, by our tests."], "values": {"r²SCAN_gap_without_the_coupling_eV": 5.59, "r²SCAN_gap_with_the_coupling_eV": 5.59, "valence_top_at": "near k = (0, 0, 0.33)", "conduction_bottom_at": "Γ", "valence_spin_splitting_meV": 0, "valence_spin_splitting_coefficient_α_eV_Å": 0, "conduction_spin_splitting_meV": 0, "conduction_spin_splitting_coefficient_α_eV_Å": 0}, "structure": {"cell": {"a": 10.843, "c": 6.285}, "sites": [["Rb", "2a", 0, 0, 0], ["Na", "2b", 0, 0, 0.5], ["Na", "4d", 0, 0.5, 0.25], ["Li", "8h", 0.0733, 0.2851, 0], ["Li", "16i", 0.1071, 0.7658, 0.256], ["Si", "8h", 0.2197, 0.5748, 0], ["O", "8h", 0.1067, 0.6739, 0], ["O", "8h", 0.161, 0.4347, 0], ["O", "16i", 0.084, 0.1964, 0.2837]], "relaxed_in": "r²SCAN", "starting_structure": "a calculated one from the Materials Project"}, "ground_state": {"method": "r²SCAN", "program": "dft", "energy_above_hull_meV_per_atom": 0, "magnetic_order": "none"}, "notes_on_the_results": {"notes": ["Without the coupling, neither edge is a threefold level that lies clear of the other bands, so no split-off energy is given."]}, "run_times": {"this_property": ["r²SCAN+SOC single point with band energies (36 atoms, 32 k-points, with a search for the band edges over many further k-points): 21 s on 16 vCPUs (AMD EPYC)."]}}